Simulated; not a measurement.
{"formula": "Sr6Ag3Ge5", "space_group": "Cm", "property": "relaxed structure and formation energy", "method": {"name": "r²SCAN", "program": "dft", "known_error": "On alloys and other crystals with few anions or none in our tests, it missed measured formation enthalpies by 0.05 eV per atom and volumes by 1.5% on average. Its competing phases and elements may have used any of our builds. Put on one zero, their energies agreed within 0.13 meV per atom in nine of ten, but about one magnetic run in fifty ended in another state."}, "notes": ["A learned potential took the relaxation's first steps, and DFT finished it. No distortion of lower symmetry was looked for, except any that an order of spins or orbitals brings, so the crystal may be unstable against one.", "The hull is built from a list of measured and predicted phases of these elements, in the same method. Most of those were relaxed by a learned potential and then loosely by DFT, which in a few left the potential's cell as it was.", "In our tests the cohesive energies of 22 transition metals missed by 0.4 eV per atom on average, and a compound carries its elements' errors in proportion.", "The states at the Fermi level are averaged over about 0.1 eV.", "A label such as Sr1 counts that element's sites, in the structure's order.", "The formation energy is relative to fcc Sr (ferromagnetic in r²SCAN, unlike the real metal; the moments lower that metal by about 8 meV per Sr atom), fcc Ag and diamond Ge.", "Our list of phases has no other structure of this formula, so none was compared."], "structure": {"cell": {"a": 11.358, "b": 4.753, "c": 15.043, "beta": 110.63}, "sites": [["Sr", "2a", 0, 0, 0], ["Sr", "2a", 0.0606, 0, 0.5387], ["Sr", "2a", 0.144, 0, 0.3044], ["Sr", "2a", 0.2048, 0, 0.8467], ["Sr", "2a", 0.3462, 0, 0.1517], ["Sr", "2a", 0.8591, 0, 0.6957], ["Ag", "2a", 0.3657, 0, 0.5291], ["Ag", "2a", 0.7218, 0, 0.464], ["Ag", "2a", 0.8553, 0, 0.312], ["Ge", "2a", 0.4648, 0, 0.3821], ["Ge", "2a", 0.5019, 0, 0.8493], ["Ge", "2a", 0.566, 0, 0.6999], ["Ge", "2a", 0.6381, 0, 0.148], ["Ge", "2a", 0.7047, 0, 0.9987]], "relaxed_in": "r²SCAN", "before_relaxation": {"source": "a guess, made by putting other elements into another crystal's structure, and relaxing or resizing it with learned potentials", "space_group": "Cm", "cell": {"a": 11.364, "b": 4.735, "c": 15.094, "beta": 110.41}, "sites": [["Sr", "2a", 0, 0, 0], ["Sr", "2a", 0.0568, 0, 0.5374], ["Sr", "2a", 0.145, 0, 0.3043], ["Sr", "2a", 0.2031, 0, 0.8457], ["Sr", "2a", 0.345, 0, 0.1493], ["Sr", "2a", 0.859, 0, 0.6962], ["Ag", "2a", 0.3641, 0, 0.5295], ["Ag", "2a", 0.7147, 0, 0.4637], ["Ag", "2a", 0.8542, 0, 0.3084], ["Ge", "2a", 0.4622, 0, 0.3795], ["Ge", "2a", 0.499, 0, 0.8493], ["Ge", "2a", 0.563, 0, 0.6993], ["Ge", "2a", 0.638, 0, 0.1463], ["Ge", "2a", 0.7037, 0, 0.9965]]}}, "values": {"formation_energy_eV_per_atom": -0.58, "energy_above_hull_meV_per_atom": 5, "cohesive_energy_eV_per_atom": 3.35, "band_gap_eV": 0.0, "states_at_fermi_level_per_eV_per_atom": 0.42, "unenhanced_sommerfeld_coefficient_mJ_per_K2_per_mol_of_atoms": 0.98, "density_g_per_cm3": 5.3, "volume_Å3_per_atom": 27.14, "magnetic_order": "none", "dimensions_of_bonding": 3, "is_polar": true, "nearest_neighbours_Å": {"Ge–Ge": 2.59, "Ag–Ge": 2.72, "Sr–Ag": 3.22, "Sr–Ge": 3.25}, "neighbours": {"Sr1 and Sr4": "7 Ge at 3.25 to 3.36 Å and 6 Sr at 3.78 to 4.09 Å", "Sr2": "7 Ag at 3.22 to 3.61 Å, 4 Ge (2 at 3.25 and 2 at 3.38 Å) and 4 Sr (1 at 3.82, 1 at 3.96 and 2 at 4.13 Å)", "Sr3": "6 Ag at 3.27 to 3.43 Å, 5 Ge (2 at 3.33, 1 at 3.41 and 2 at 3.58 Å) and 4 Sr (1 at 3.78, 1 at 3.96 and 2 at 4.11 Å)", "Sr5": "6 Ge (1 at 3.25, 2 at 3.30 and 3 at 3.34 Å), 2 Ag at 3.36 Å and 6 Sr at 3.78 to 4.11 Å", "Sr6": "3 Ag (1 at 3.28 and 2 at 3.47 Å), 5 Ge (2 at 3.31, 2 at 3.33 and 1 at 3.35 Å) and 6 Sr at 3.78 to 4.13 Å", "Ag1": "2 Ge at 2.77 and 2.81 Å, 2 Ag at 2.85 Å and 6 Sr at 3.22 to 3.52 Å", "Ag2": "1 Ge at 2.74 Å, 3 Ag (2 at 2.85 and 1 at 3.16 Å) and 6 Sr at 3.27 to 3.61 Å", "Ag3": "3 Ge (2 at 2.72 and 1 at 2.81 Å), 1 Ag at 3.16 Å and 6 Sr at 3.32 to 3.39 Å", "Ge1": "4 Ag (2 at 2.72, 1 at 2.74 and 1 at 2.81 Å) and 6 Sr (3 at 3.25, 1 at 3.41 and 2 at 3.58 Å)", "Ge2 and Ge5": "2 Ge at 2.59 to 2.61 Å (108° apart) and 7 Sr at 3.29 to 3.36 Å", "Ge3 and Ge4": "1 Ge at 2.60 to 2.61 Å, 1 Ag at 2.77 to 2.81 Å (Ge–Ge–Ag 109 to 114°) and 7 Sr at 3.25 to 3.38 Å"}, "lowest_mixture_of_other_formulas": [{"formula": "Sr3AgGe3", "space_group": "C2/m", "share_of_atoms": 0.5, "formation_energy_eV_per_atom": -0.635, "structure_is_from": "our own calculations"}, {"formula": "SrGe", "space_group": "Cmcm", "share_of_atoms": 0.286, "formation_energy_eV_per_atom": -0.721, "structure_is_from": "the Materials Project"}, {"formula": "SrAg2", "space_group": "Imma", "share_of_atoms": 0.214, "formation_energy_eV_per_atom": -0.287, "structure_is_from": "the Materials Project"}], "energy_above_that_mixture_meV_per_atom": 5}, "notes_on_the_results": {"notes": ["The relaxed crystal is itself among the listed phases, one built by analogy with a form of Ca₆Ag₃Ge₅.", "No moments survive from a start with parallel spins."]}, "run_times": {"relaxation_and_ground_state": ["The learned potential PET-MAD, first guess at the structure, which DFT may not use (14 atoms): 14 s on 4 vCPUs (AMD EPYC).", "r²SCAN single point (14 atoms, 36 k-points, spin-polarised): 61 s on 4 vCPUs (AMD EPYC).", "r²SCAN single point, 3 runs (14 atoms): from 9 s (108 k-points, light settings) to 28 s (288 k-points) on 16 vCPUs (AMD EPYC), summing to 55 s.", "r²SCAN relaxation (14 atoms, 120 k-points, 5 steps): 27 s on 16 vCPUs (AMD EPYC).", "r²SCAN single point with band energies (14 atoms, 144 k-points, bands at 178 k-points): 50 s on 16 vCPUs (AMD EPYC).", "Together these used 40 vCPU-minutes."]}}